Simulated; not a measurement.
{"material": "amorphous Hf₀.₈P₀.₂O₁.₈N₀.₂ on monolayer MoS₂", "family": "amorphous insulators on monolayer channels", "design": {"channel": "MoS2", "host": "Hf", "guest": "P", "share": 0.2, "nitrogen": 0.1}, "what": "band alignment of amorphous Hf₀.₈P₀.₂O₁.₈N₀.₂ and monolayer MoS₂, as the mean of 16 stacks", "method": "A stack is periodic, with one perfect trigonal prismatic sheet of 12 formula units between the two faces of a film of the insulator. The film was melted and quenched alone by the learned potential PET-MAD, with every mass set to 25 u, and four hydrogens on each face, which extra anions balance (two H₂O in an oxide). Restraints kept it within 21 Å, the anions apart, and each hydrogen on an anion near its face. That potential, with D3's dispersion, laid the sheet on the film and set the stack's height. Then r²SCAN+rVV10 relaxed its atoms for up to about eight steps at Γ, and r²SCAN at one other k-point lined up the sheet and the film's middle by the potentials at their atoms. The insulator's edges are medians over 6 cells of the glass alone, which PET-MAD quenched and r²SCAN relaxed. They are from PBE0 with 1/ε∞ of exact exchange, in one snapshot of PET-MAD's zero-point and 300 K vibrations. The sheet is cut from the 2H crystal, as r²SCAN+rVV10 relaxes that. Its edges are the free sheet's in HSE06, each moved as spin–orbit coupling moves r²SCAN's. The code is our DFT code, but for the crystal, the spin–orbit shifts and the glass's ε∞, which are VASP's. The optical permittivity is from r²SCAN in VASP.", "check_against_measurements": {"summary": "This method failed its check, against 20 barriers for holes by photoemission on MoS₂ and WS₂ of one or more layers. A change of insulator was 1.31 eV off (root mean square), where 0.5 was allowed and predicting no change gives 1.28. The values were 1.0 eV off, and the worst, one each of TiO₂ and ZnO, 2.5 eV. Three changes of channel on silica were 0.95 eV off, against 0.57. Six conduction edges by internal photoemission were from 0.4 eV too low to 1.4 eV too high. These figures are from before hydrogen was tethered to the anions in the melt. The channel's gap, which the barrier for electrons subtracts, is unchecked, as are the density, the permittivity and the bonds.", "properties": {}}, "caveats": ["The barriers rest on the dipoles of the film's faces, which the potential and the assumed amount of hydrogen set, and the standard errors leave that out. The potential feels no long-range field, and nothing keeps a film unpolarised. So a stack's barriers are for the film's middle, between faces whose own can differ by 2 eV. An insulator that is grown on a sheet may meet it quite differently, and its screening of the sheet's gap isn't included.", "A stack has a gap if r²SCAN gives it over 0.3 eV at its one k-point. The others are averaged in, and the mean is unsound if they are the majority.", "By our own rule, a cell is partly crystallised if its cations' strongest Bragg peak is over half a perfect crystal's. Glassy ones have 0.15 to 0.4 of it, and some lie between.", "The hybrid's gaps of these glasses can miss those of real films by about 2 eV either way. Silica's is 9.9 eV against a measured 8.9 (Afanas'ev and Stesmans, 2000).", "The quick quench leaves defects in some films, such as molecules of water, or silicon with under four anions."], "against_photoemission": "This very pair wasn't compared. In the check's HfO₂ on multilayer MoS₂, the barrier for holes is 0.19 eV above the median of 2 series of measurements (whose values span 0.2 eV). Nitrogen moves the valence edge, and this design may miss by another amount.", "percent_of_stacks_with_a_gap": 81.25, "channel_gap_ev": 2.088, "values": {"electron_barrier_ev": 2.247, "hole_barrier_ev": 1.617, "insulator_gap_ev": 5.952, "density_g_cm3": 7.039, "optical_permittivity": 3.594}, "standard_errors_of_sampling": {"electron_barrier_ev": 0.145, "hole_barrier_ev": 0.161, "insulator_gap_ev": 0.153, "density_g_cm3": 0.153, "optical_permittivity": 0.092}, "standard_deviation_between_stacks_ev": 0.47, "with_the_glass_edges_from": {"r2scan": {"electron_barrier_ev": 1.61, "hole_barrier_ev": 0.61}, "hse06": {"electron_barrier_ev": 2.005, "hole_barrier_ev": 1.232}, "dielectric_dependent_pbe0_at_rest": {"electron_barrier_ev": 2.505, "hole_barrier_ev": 1.719}}, "partly_crystallised_but_counted_with_the_rest": {"stacks": "0 of 16", "cells_of_the_glass": "0 of 6"}, "estimate_for_four_sheets": {"how": "No such stack was calculated. Four free sheets' edges are placed by the potentials at their outermost sheet's atoms, in the monolayer's line-up. They are from a 6×6 k-mesh, which can widen the gap by about 0.1 eV.", "electron_barrier_ev": 2.255, "hole_barrier_ev": 2.157, "channel_gap_ev": 1.541}, "definitions": "The barrier for holes is the channel's valence edge less the insulator's, and that for electrons is the insulator's conduction edge less the channel's. By our own rule, the glass's valence edge passes over one filled level for every 20 anions, which in oxides usually puts it 0.2 to 0.7 eV under the highest, and with nitrogen can put it further. Its conduction edge passes over up to as many empty levels that are spread over fewer than ten atoms.", "run_times": ["r²SCAN and HSE06 on the channel in our DFT code, 2 runs (3 to 12 atoms): 8 to 30 s each on 16 vCPUs (AMD EPYC, Intel Xeon).", "melt, quench and vibrations of the glass with PET-MAD, 6 runs (105 atoms): 2,264 to 3,047 s each on 4 vCPUs (AMD EPYC).", "r²SCAN relaxation of the glass in our DFT code, 6 runs (105 atoms): 192 to 1,246 s each on 16 vCPUs (AMD EPYC, Intel Xeon).", "levels of the glass in our DFT code, once with HSE06 and twice with dielectric-dependent PBE0, 6 runs (105 atoms): 442 to 782 s each on 16 vCPUs (AMD EPYC).", "melt and quench of the film with PET-MAD, 16 runs (126 atoms): 1,918 to 2,614 s each on 4 vCPUs (AMD EPYC).", "relaxation of the sheet on the film with PET-MAD and D3, 16 runs (162 atoms): 394 to 1,033 s each on 4 vCPUs (AMD EPYC, Intel Xeon).", "r²SCAN+rVV10 relaxation of the stack in our DFT code, 16 runs (162 atoms): 95 to 273 s each on 16 vCPUs (AMD EPYC)."]}